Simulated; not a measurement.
{"formula": "Sc4FeGe8", "space_group": "Pmm2", "property": "Bader charges", "method": {"name": "r²SCAN, with Bader's analysis of the density", "program": "our DFT code", "known_error": "In our tests on over 100 crystals, our DFT code's and VASP's mean charges of an element differed by 0.01 e in the median, and by about 0.3 e at most, in perchlorates, where our DFT code's match a calculation with all the electrons."}, "notes": ["Sites are numbered by element in the order of the structure's list, and are given only where an element's atoms differ by 0.05 e or more.", "A Bader charge is not an oxidation state: in a salt it's usually smaller, and in an alloy it also counts how the atoms share the space.", "Our own script averages the atoms' charges, and gives any maximum of the density on a bond between two like atoms of a non-metal or metalloid to those atoms.", "Electrons between the atoms, as in an electride, count as an atom's unless the density has a maximum there.", "The remaining notes are on the crystal's structure and ground state.", "r²SCAN puts the magnetic metals Cr, Fe and Co too low in energy beside many of their compounds, so one that has been made can seem unstable, most of all where that element is among its competing phases.", "r²SCAN can give a metal moments that are too large, or that the real one lacks, and can choose the wrong order."], "values": {"mean_charges_e": {"Sc": 1.52, "Fe": -0.27, "Ge": -0.73}, "charges_of_unlike_sites_e": {"Sc1": 1.51, "Sc2": 1.5, "Sc3": 1.51, "Sc4": 1.59, "Ge1": -0.56, "Ge2": -1.08, "Ge3": -0.89, "Ge4": -0.49, "Ge5": -0.84, "Ge6": -0.46, "Ge7": -0.93, "Ge8": -0.58}, "mean_basin_volumes_Å3": {"Sc": 11.5, "Fe": 13.9, "Ge": 21.6}}, "structure": {"cell": {"a": 3.856, "b": 3.941, "c": 15.324}, "sites": [["Sc", "1a", 0, 0, 0], ["Sc", "1b", 0, 0.5, 0.4866], ["Sc", "1c", 0.5, 0, 0.2009], ["Sc", "1d", 0.5, 0.5, 0.6943], ["Fe", "1a", 0, 0, 0.7843], ["Ge", "1a", 0, 0, 0.3456], ["Ge", "1a", 0, 0, 0.634], ["Ge", "1b", 0, 0.5, 0.1587], ["Ge", "1b", 0, 0.5, 0.8631], ["Ge", "1c", 0.5, 0, 0.5267], ["Ge", "1c", 0.5, 0, 0.8659], ["Ge", "1d", 0.5, 0.5, 0.0485], ["Ge", "1d", 0.5, 0.5, 0.3413]], "relaxed_in": "r²SCAN", "starting_structure": "a guess, made by putting other elements into a known structure and scaling its cell"}, "ground_state": {"method": "r²SCAN", "program": "our DFT code", "energy_above_hull_meV_per_atom": 77, "magnetic_order": "antiferromagnetic"}, "run_times": {"this_property": ["Our DFT code, r²SCAN single point with Bader charges (26 atoms, 196 k-points, spin-polarised): 3.4 min on 16 vCPUs (Intel Xeon)."]}}